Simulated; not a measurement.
{"formula": "C11H17FN8O3", "space_group": "P-1", "property": "band gap", "method": {"name": "HSE06, without phonons or spin–orbit coupling, but for the values that name the coupling", "program": "dft", "known_error": ""}, "notes": ["HSE06's band edges were sought on its k-mesh, at points where the ground state's bands lie at or near their edges, and where its own levels pointed to a narrower gap. So a place that symmetry doesn't fix is usually taken from those bands, and is only rough.", "Coordinates of k are in the reciprocal axes of the conventional cell."], "structure": {"cell": {"a": 8.941, "b": 9.262, "c": 9.016, "alpha": 106.28, "beta": 95.2, "gamma": 102.24}, "sites": [["C", "2i", 0.0077, 0.2318, 0.1337], ["C", "2i", 0.1095, 0.1422, 0.1271], ["C", "2i", 0.1251, 0.1781, 0.5736], ["C", "2i", 0.1452, 0.3589, 0.9726], ["C", "2i", 0.2373, 0.1672, 0.0462], ["C", "2i", 0.2575, 0.595, 0.3476], ["C", "2i", 0.2542, 0.701, 0.264], ["C", "2i", 0.2657, 1.0002, 0.6355], ["C", "2i", 0.3567, 0.1466, 0.4564], ["C", "2i", 0.3693, 0.7252, 0.1721], ["C", "2i", 0.4758, 0.539, 0.2588], ["H", "2i", 0.0476, 0.5863, 0.9335], ["H", "2i", 0.0527, 0.1397, 0.6546], ["H", "2i", 0.0885, 0.7769, 0.8018], ["H", "2i", 0.0629, 0.6216, 0.4456], ["H", "2i", 0.1473, 0.4749, 0.4776], ["H", "2i", 0.1631, 0.7616, 0.2656], ["H", "2i", 0.1739, 0.9851, 0.7054], ["H", "2i", 0.2614, 0.8886, 0.5501], ["H", "2i", 0.3348, -0.005, 0.085], ["H", "2i", 0.3375, 0.2431, 0.4169], ["H", "2i", 0.318, 0.5071, 0.7986], ["H", "2i", 0.3466, 0.0441, 0.3562], ["H", "2i", 0.3778, 0.0412, 0.7123], ["H", "2i", 0.3998, 0.5853, 0.6599], ["H", "2i", 0.4394, 0.12, 0.9929], ["H", "2i", 0.4283, 0.3377, 0.8853], ["H", "2i", 0.4732, 0.1774, 0.5233], ["O", "2i", 0.0945, 0.2714, 0.5081], ["O", "2i", 0.1531, 0.4557, 0.8983], ["O", "2i", 0.3851, 0.8188, 0.0935], ["N", "2i", 0.0253, 0.3384, 0.0563], ["N", "2i", 0.1531, 0.5704, 0.4423], ["N", "2i", 0.244, 0.1119, 0.5557], ["N", "2i", 0.2503, 0.2741, 0.9708], ["N", "2i", 0.3443, 0.0874, 0.0427], ["N", "2i", 0.367, 0.5136, 0.3448], ["N", "2i", 0.411, 0.5354, 0.745], ["N", "2i", 0.4783, 0.6377, 0.1715], ["F", "2i", 0.0939, 0.0305, 0.198]], "relaxed_in": "r²SCAN+rVV10", "starting_structure": "a measured one from the Crystallography Open Database"}, "values": {"band_gap_eV": 3.93, "gap_type": "indirect", "valence_top_at": "zone-boundary point k = (0.5, 0, 0)", "conduction_bottom_at": "zone-boundary point k = (0, 0, 0.5)", "least_direct_gap_eV": 3.97, "least_direct_gap_at": "near k = (0.12, −0.03, 0.25)", "band_gap_with_spin_orbit_eV": 3.93}, "ground_state": {"method": "r²SCAN+rVV10", "program": "dft", "energy_above_hull_meV_per_atom": 149, "band_gap_eV": 3.1, "magnetic_order": "none"}, "notes_on_the_results": {"notes": ["Spin–orbit coupling doesn't change the gap in r²SCAN on this structure, and so is taken not to change HSE06's.", "The remaining notes are on the crystal's structure and ground state.", "Its volume ends 8% smaller than in the measured structure from which it began. The calculation leaves out thermal and zero-point expansion."]}, "run_times": {"this_property": ["HSE06 single point with band energies (80 atoms, 8 k-points, bands at 5 k-points): 57 s on 32 vCPUs (Intel Xeon).", "r²SCAN single point, 2 runs (80 atoms): 20 s (60 k-points) and 22 s (18 k-points) on 16 vCPUs.", "r²SCAN single point with band energies, 3 runs (80 atoms, 18 k-points): from 18 s (bands at 15 k-points) to 37 s (bands at 45 k-points) on 16 vCPUs, summing to 75 s.", "r²SCAN+SOC single point with band energies (80 atoms, 18 k-points, with a search for the band edges over many further k-points): 25 s on 16 vCPUs (AMD EPYC).", "Together these used 68 vCPU-minutes.", "Of these, the runs added for a study of the band edges with spin–orbit coupling (methods run: r²SCAN, r²SCAN+SOC) used 38 vCPU-minutes.", "A calculation may also rest on runs that weren't added for it."]}}